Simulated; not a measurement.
{"formula": "ZnAl2O4", "space_group": "Fd-3m", "property": "doping limits", "method": {"name": "r²SCAN supercells of the charged native defects, at one k-point, corrected for their size, and set against HSE06's band edges, with the energies of some that come near setting a limit from a larger supercell of 182 atoms", "program": "VASP 6.6.1, with our DFT code for the band edges and the permittivity, and pydefect 0.10.1 for the correction", "known_error": "Where two crystals' limits differed by 0.75 eV or more, the one with the lower value had reached the higher measured carrier density in 26 of 26 p-type pairs, mostly against three oxides, and 36 of 47 n-type ones, and in wide gaps the limits can be too hopeful by 0.7 eV or more."}, "notes": ["The limits are from vacancies of Zn, Al and O; interstitial Zn, Al and O; the antisites O on Zn, O on Al, Zn on O, Al on O, Al on Zn and Zn on Al. Net charges are in brackets, with any spin. With its electrons paired, each is taken at its usual charges, or, if it has none, at growing charges of both signs, up to one that is too great for it, and beyond 4 only as far as its ions' full charges lead. Unpaired electrons are tried where one of those states has a level for them. A listed state needn't be the defect's stable one anywhere in the gap, and at a high charge may include carriers that the host traps beside it. The supercell has 84 atoms, and its images lie 9.9 Å apart. There, at one mean-value k-point, away from Γ, VASP relaxed 77 defect structures with PBEsol, and then, with r²SCAN, each defect's best at each charge that it held. A relaxation stops, often at its first step in the second functional, once it is predicted to gain under 4 meV more in the first or 8 meV in the second, and that gain is counted. One that runs out of steps may have up to 50 meV left. The size correction (after Kumagai and Oba) uses a static permittivity of 8.6.", "A limit is the Fermi level at which the first of these native defects costs nothing, and says nothing of whether a dopant dissolves or is shallow.", "The remaining notes are on the crystal's structure and ground state.", "The gap in r²SCAN is typically 20 to 30% too narrow, by our tests."], "caution": "Some of these results are doubtful; see the notes after them.", "values": {"host_band_gap_eV": 5.99, "p_type_limit_above_valence_band_eV": 1.84, "n_type_limit_below_conduction_band_eV": 0.64, "growth_for_these_limits": "the best for each doping"}, "structure": {"origin_choice": 2, "cell": {"a": 8.079}, "sites": [["Zn", "8a", 0.125, 0.125, 0.125], ["Al", "16d", 0.5, 0.5, 0.5], ["O", "32e", 0.2641, 0.2641, 0.2641]], "relaxed_in": "r²SCAN", "starting_structure": "a measured one from the Crystallography Open Database"}, "ground_state": {"method": "r²SCAN", "program": "our DFT code", "energy_above_hull_meV_per_atom": 0, "magnetic_order": "none"}, "notes_on_the_results": {"notes": ["Aligned by the mean electrostatic potential, HSE06's valence-band top lies 0.95 eV below r²SCAN's, and its conduction-band bottom 0.25 eV above r²SCAN's, whose gap is 4.79 eV with the supercell's settings. The chemical potentials are bounded by the crystal's competing phases, calculated in our DFT code with r²SCAN at 0 K, and by O₂ at 1000 K and 1 bar, with free energies from CODATA and the NIST-JANAF tables. Any lower form of its own formula is ignored.", "With r²SCAN, VASP also relaxed the defects that come within 0.2 eV of setting a limit in a larger supercell, of 182 atoms whose images lie 12.8 Å apart, and corrected them likewise. That changed their energies by −0.03 eV for Al on Zn (+), −0.03 eV for Zn on Al (−) and 0.00 eV for the Zn vacancy (2−). The results include those changes, while the structures and the other defects' energies are the first cell's. The first cell alone gave a p-type limit of 1.80 eV and an n-type limit of 0.60 eV. In our tests, doubling the cell once more moved such defects' pinning levels by 0.03 eV on average, either way, and by 0.16 at most.", "p-type limit: 1.84 eV, counted from the valence-band top into the gap. With the Fermi level there, Al on Zn (+) costs nothing. This is in the growth that favours p-type doping most, with chemical potentials, counted from the elements at 0 K, of −2.17 eV for Zn, −6.85 eV for Al and −1.10 eV for O, in equilibrium with O₂ gas at 1000 K and 1 bar and solid ZnO from the Materials Project.", "In that growth, with the Fermi level at the valence-band top, the formation energies, in the order in which the donors would pin it, are −1.84 eV for Al on Zn (+), −0.82 eV for the O vacancy (2+), −0.35 eV for interstitial Zn (2+), −0.01 eV for interstitial Al (3+), 0.28 eV for Zn on O (4+), 0.64 eV for Al on O (5+), 1.72 eV for Zn on O (3+, spin 1/2), 2.57 eV for Al on O (4+, spin 1/2), 3.62 eV for Al on O (3+), 3.12 eV for Zn on O (2+), 2.02 eV for the O vacancy (+, spin 1/2), 4.93 eV for O on Zn (2+), 5.57 eV for interstitial Al (2+, spin 1/2), 7.87 eV for Al on O (2+, spin 1/2), 5.05 eV for interstitial Zn (+, spin 1/2), 5.33 eV for O on Zn (+, spin 1/2), 6.81 eV for O on Al (+, spin 1), 8.10 eV for Zn on O (+, spin 1/2) and 14.48 eV for Al on O (+). For a lower form of Al on O (5+) there is only a rough estimate from PBEsol, by which it would pin the Fermi level later. Al on Zn (+) has 4 O at 1.80 Å, where Zn had 4 O at 1.95 Å.", "n-type limit: 0.64 eV, counted from the conduction-band bottom into the gap. With the Fermi level there, Zn on Al (−) costs nothing. This is in the growth that favours n-type doping most, with chemical potentials, counted from the elements at 0 K, of 0.00 eV for Zn, −2.67 eV for Al and −3.73 eV for O, in equilibrium with elemental Zn and solid Al₂O₃ from the Materials Project.", "In that growth, with the Fermi level at the conduction-band bottom, the formation energies, in the order in which the acceptors would pin it, are −0.64 eV for Zn on Al (−), −1.06 eV for the Zn vacancy (2−), −1.14 eV for the Al vacancy (3−), 3.96 eV for O on Al (5−), 2.05 eV for the Al vacancy (2−, spin 1/2), 4.75 eV for O on Al (4−, spin 1/2), 5.14 eV for O on Zn (4−), 4.79 eV for O on Zn (3−, spin 1/2), 3.26 eV for interstitial O (2−), 5.32 eV for O on Al (3−), 5.06 eV for O on Zn (2−), 10.90 eV for Zn on O (4−), 9.94 eV for Zn on O (3−, spin 1/2), 7.50 eV for O on Al (2−, spin 1/2), 3.87 eV for the Zn vacancy (−, spin 1/2), 13.56 eV for Al on O (3−), 9.64 eV for Zn on O (2−), 4.86 eV for interstitial O (−, spin 1/2), 13.16 eV for Al on O (2−, spin 1/2), 8.02 eV for O on Zn (−, spin 1/2), 8.83 eV for Zn on O (−, spin 1/2), 10.82 eV for O on Al (−) and 13.09 eV for Al on O (−). Where a defect costs more at a greater charge, by these energies it never takes that charge with the Fermi level in the gap. For a lower form of O on Zn (4−) there is only a rough estimate from PBEsol, by which it would pin the Fermi level later. Zn on Al (−) has 6 O at 2.06 Å, where Al had 6 O at 1.91 Å.", "HSE06 often falls short in a gap this wide. DD-RSH-CAM, a hybrid whose exact exchange follows the crystal's screening in r²SCAN, puts the band edges 7.9 eV apart, by our DFT code and without spin–orbit coupling. In oxides that is often 0.5 eV or more too wide. With its edges in place of HSE06's, the same defects would give a p-type limit of 3.30 eV and an n-type limit of 1.12 eV. In our tests on four oxides and nitrides, published n-type limits lay within about 0.2 eV of DD-RSH-CAM's, and three p-type ones between the two hybrids'.", "O on Zn (4+), O on Zn (3+), O on Al (3+) and O on Al (2+) are left out, since each doesn't hold that charge here, and takes electrons from the valence band or from distant atoms. Whether a defect holds a charge was tested only in PBEsol or r²SCAN, so a state that is left out might be held with the Fermi level between r²SCAN's band edge and HSE06's. A hole or an electron in a wide orbital that is made of a band's own states is taken to move with that band's edge from r²SCAN to HSE06. The formation energies above include that change, which is 0.25 eV for interstitial Al (2+, spin 1/2) and 0.95 eV for the Zn vacancy (−, spin 1/2)."]}, "run_times": {"this_property": ["Our DFT code, r²SCAN single point (14 atoms, 4×4×4 k-mesh): 7 s on 4 vCPUs (Intel Xeon Platinum 8488C).", "Our DFT code, HSE06 single point (14 atoms, 4×4×4 k-mesh): 12 s on 16 vCPUs (AMD EPYC).", "Our DFT code, r²SCAN single point with band energies (14 atoms, 5×5×5 k-mesh, bands at 4 k-points): 7 s on 4 vCPUs (AMD EPYC).", "Our DFT code, r²SCAN DFPT Γ-point phonons, permittivity and Born charges with their ground state (14 atoms, 4×4×4 k-mesh, further k-points of its own for the field's response): 27 s on 4 vCPUs (Intel Xeon 6975P-C).", "pydefect, finite-size charge corrections, 123 runs: 2 to 3 s each on 4 vCPUs, summing to 4.5 min.", "Our DFT code, r²SCAN DFPT permittivity and Born charges with their ground state (14 atoms, 4×4×4 k-mesh, further k-points of its own for the field's response): 9 s on 4 vCPUs (Intel Xeon 6975P-C).", "Our DFT code, RPA@r²SCAN dielectric matrix at one q-point with its ground state (14 atoms, 4 k-points, 1,183 empty bands, 150 eV screening cutoff): 8 s on 16 vCPUs (AMD EPYC).", "Our DFT code, DD-RSH-CAM single point (14 atoms, 4×4×4 k-mesh): 9 s on 16 vCPUs (AMD EPYC).", "Its runs, timed or not, include those on the perfect crystal, and any on an element, but not those behind its hull of competing phases."]}}